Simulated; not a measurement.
{"formula": "Ca8CuAu2", "space_group": "Cm", "property": "electric field gradients and quadrupole couplings", "method": {"name": "r²SCAN", "program": "dft", "known_error": "These runs use's own PAW data, which differ from the ground state's."}, "notes": ["The gradients are for atoms at rest. Vzz is the tensor's principal value of largest size. A coupling is the size of eQVzz/h, for the isotope's tabulated quadrupole moment Q (Stone, IAEA, INDC(NDS)-0833, 2021). A site's number counts its element's sites in the structure's order.", "Spin–orbit coupling is left out, which can move the gradients at and beside Au. In our tests it moved some heavy elements' by next to nothing, and Bi's in Bi₂Se₃ by over half."], "caution": "Some of these results are doubtful; see the notes after them.", "values": {"sites": {"Ca1": {"Vzz_1e21_V_per_m2": 1.5, "asymmetry": 0.03, "isotope": "43Ca", "quadrupole_coupling_size_MHz": 1.48, "highest_NQR_line_MHz": 0.318}, "Ca2": {"Vzz_1e21_V_per_m2": 2.28, "asymmetry": 0.29, "isotope": "43Ca", "quadrupole_coupling_size_MHz": 2.25, "highest_NQR_line_MHz": 0.477}, "Ca3": {"Vzz_1e21_V_per_m2": -2.26, "asymmetry": 0.63, "isotope": "43Ca", "quadrupole_coupling_size_MHz": 2.23, "highest_NQR_line_MHz": 0.458}, "Ca4": {"Vzz_1e21_V_per_m2": -1.42, "asymmetry": 0.84, "isotope": "43Ca", "quadrupole_coupling_size_MHz": 1.4, "highest_NQR_line_MHz": 0.278}, "Ca5": {"Vzz_1e21_V_per_m2": 2.92, "asymmetry": 0.46, "isotope": "43Ca", "quadrupole_coupling_size_MHz": 2.88, "highest_NQR_line_MHz": 0.603}, "Cu": {"Vzz_1e21_V_per_m2": -1.52, "asymmetry": 0.76, "isotope": "63Cu", "quadrupole_coupling_size_MHz": 8.07, "highest_NQR_line_MHz": 4.41}, "Au": {"Vzz_1e21_V_per_m2": -14.8, "asymmetry": 0.32, "Vzz_axis": "at 79° to its shortest bond (to Ca)", "isotope": "197Au", "quadrupole_coupling_size_MHz": 196, "highest_NQR_line_MHz": 99.8}}}, "structure": {"cell": {"a": 9.034, "b": 13.147, "c": 6.294, "beta": 107.42}, "sites": [["Ca", "2a", 0, 0, 0], ["Ca", "2a", 0.2778, 0, 0.6196], ["Ca", "4b", 0.1347, 0.2834, 0.8021], ["Ca", "4b", 0.3415, 0.369, 0.396], ["Ca", "4b", 0.4334, 0.1324, 0.1962], ["Cu", "2a", 0.6402, 0, 0.9998], ["Au", "4b", 0.142, 0.1854, 0.3159]], "relaxed_in": "r²SCAN", "starting_structure": "a calculated one from the Alexandria database"}, "ground_state": {"method": "r²SCAN", "program": "dft", "energy_above_hull_meV_per_atom": 89, "magnetic_order": "none"}, "notes_on_the_results": {"notes": ["By Löwdin's projections in the DFT code, Au's d orbitals hold 9.67 electrons, and dxy + dx²−y² − (dxz + dyz)/2 − dz² is −0.02, with z along the axis of Vzz. These counts move charge from anions to cations, so they compare only between sites with like neighbours, and to about 0.03 electron. A positive imbalance makes Vzz more positive, but uneven p orbitals, which aren't counted, often outweigh it.", "The gradient at Au is less sure than the known error says. Those of linear gold(I) were 11 to 38% too small, and those of square-planar gold(III) up to 1.9 mm/s off, most of all where the measured one is near zero.", "At Ca1, Ca2, Ca3, Ca4, Ca5 and Cu, a coarser mesh of k-points may change the gradient by up to a quarter, or by 0.04 × 10²¹ V/m² where it is small.", "Where the asymmetry is near 1, Vzz's sign and axis say little."]}, "run_times": {"this_property": ["r²SCAN single point with electric field gradients (11 atoms, 576 k-points): 6.3 min on 4 vCPUs (Intel Xeon).", "r²SCAN single point with electric field gradients on a coarser k-mesh as a check (11 atoms, 270 k-points): 4.4 min on 4 vCPUs (Intel Xeon).", "r²SCAN single point (11 atoms, 270 k-points): 27 s on 16 vCPUs (AMD EPYC).", "Together these used 50 vCPU-minutes."]}}